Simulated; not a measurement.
{"material": "amorphous Sb₄₂Ge₂₅Te₃₃", "family": "selector and phase-change alloys", "design": {"base": "Sb", "second": "Te", "second_percent": 33, "third": "Ge", "third_percent": 25, "fourth": null, "fourth_percent": 0}, "nominal_atomic_percent": {"Ge": 25.0, "Sb": 42.0, "Te": 33.0}, "method": "One cell of this glass, which learned potentials quenched from the melt and DFT then relaxed. One cell's values scatter about the glass's. The melts were cooled under a load, which was chosen to bring six trial glasses near their measured densities. So fast a quench leaves more disorder than a real glass has, and the composition may really crystallise or unmix. VASP then calculated the cells in r²SCAN+rVV10 at one k-point, without spin. A cell counts as relaxed if no force is over 0.15 eV/Å. A learned potential proposes how the ions follow a strain or a field, and directions in which it slides are pinned. That can leave one cell's modulus a fifth too high. The moduli are Voigt's averages, an upper bound. Neighbours are counted within 0.4 Å of the sum of their covalent radii but not across four-membered rings, and their means are over the atoms. The mean bond length averages each kind of bond's median. The formation energy is from the elements' crystals and molecules, whose runs had their own cutoff and k-meshes, with no correction. The electrons' responses are plain r²SCAN's. The spectrum is of independent electrons on a finer mesh, with the empty bands raised by HSE06's shift. Tauc's line is fitted where α is 100,000 to 400,000 per cm. The index is at 1550 nm, from that spectrum alone. The index leaves out the defects' absorption, below the Tauc gap or under 0.25 eV in r²SCAN. A nearly gapless cell's index can be a fifth from the others'.", "check_against_measurements": {"summary": "Against measurements on chalcogenide films and glasses, this method's mean error, and its root-mean-square error in a change, were: density 3% low and 4% (32 cases, and 1 with no value); Young's modulus 14% low and 20% (32 cases); index 7% high and 11% (18 cases); dielectric constant κ 4% high and 24% (8 cases, and 2 with no value); Tauc gap 22% low and 29% (27 cases). Over amorphous materials of all sorts, they were 1% high and 2% for 50 bond lengths, and 1% high and 13% for 53 coordination numbers. Between like materials the Tauc gap did no better than predicting no change. There were too few cases to judge dielectric constant κ. No formation energy or thermal conductivity was compared.", "properties": {"density": {"bar": "met", "least_change_taken_as_resolved": "10%"}, "Young's modulus": {"bar": "missed, with an error in a change of 20%, against a bar of 13% and 44% for predicting no change", "least_change_taken_as_resolved": "22%"}, "refractive index": {"bar": "missed, with an error in a change of 11%, against a bar of 3.5% and 22% for predicting no change", "least_change_taken_as_resolved": "13%"}, "mean bond length": {"bar": "missed, with an error in a change of 2.7% among films, against a bar of 2% and 22% for predicting no change", "least_change_taken_as_resolved": "4%"}, "mean coordination number": {"bar": "missed, with an error in a change of 13% (15% among films), against a bar of 10% and 69% for predicting no change", "least_change_taken_as_resolved": "17%"}}, "failed": {"Tauc gap, between like materials": "an error in a change of 29%, against a bar of 9% and 24% for predicting no change"}}, "atoms_in_the_cell": {"Ge": 25, "Sb": 42, "Te": 33}, "density_g_per_cm3": 5.895, "youngs_modulus_gpa": 28.737, "mean_coordination": 3.0, "mean_bond_length_angstrom": 2.791, "formation_energy_ev_per_atom": 0.095, "bulk_modulus_gpa": 25.123, "shear_modulus_gpa": 10.974, "failures": [], "structure_from_the_learned_potential": {"cubic_cell_side_angstrom": 14.538, "positions_angstrom": {"Ge": [[4.583, 4.703, 0.266], [0.894, 0.654, 3.881], [9.318, 2.123, 1.955], [7.458, 2.471, 9.748], [12.471, 9.18, 12.757], [8.702, 0.913, 8.224], [4.566, 13.922, 3.175], [9.467, 9.645, 0.08], [10.457, 1.766, 4.169], [9.079, 2.237, 6.183], [9.138, 12.21, 11.7], [0.457, 6.988, 2.581], [7.073, 13.633, 8.063], [4.573, 7.828, 3.266], [5.976, 9.423, 2.061], [4.9, 7.834, 5.676], [7.493, 5.746, 11.816], [5.616, 10.112, 8.676], [9.311, 11.055, 9.515], [9.451, 4.564, 1.358], [10.119, 4.151, 7.475], [7.577, 11.265, 7.806], [11.93, 3.746, 4.38], [11.62, 6.078, 13.793], [7.923, 9.901, 5.723]], "Sb": [[11.916, 3.526, 0.224], [13.242, 9.24, 9.735], [7.883, 13.511, 3.968], [3.363, 0.381, 8.406], [5.687, 2.331, 13.902], [9.288, 11.688, 2.223], [0.016, 10.006, 14.295], [4.588, 11.325, 10.805], [12.619, 3.349, 6.969], [10.466, 6.71, 6.929], [3.309, 7.697, 11.799], [3.472, 3.258, 8.607], [0.58, 2.483, 10.09], [1.564, 5.108, 4.172], [7.396, 7.329, 6.448], [10.296, 10.145, 4.486], [4.487, 9.988, 14.389], [9.391, 8.409, 9.678], [14.317, 11.256, 6.068], [4.033, 10.258, 6.472], [1.479, 8.766, 9.301], [11.837, 13.061, 1.848], [5.689, 13.976, 10.323], [12.228, 9.555, 7.046], [2.165, 5.036, 11.582], [7.168, 13.278, 0.11], [1.41, 8.79, 6.33], [10.82, 6.164, 4.116], [12.337, 6.487, 9.685], [10.104, 12.722, 5.749], [2.347, 11.523, 8.897], [6.079, 11.184, 4.167], [6.7, 2.908, 5.216], [2.168, 8.109, 14.512], [6.613, 7.708, 9.21], [2.814, 1.42, 0.035], [1.256, 11.938, 1.869], [13.637, 0.727, 8.08], [7.946, 0.085, 12.117], [11.422, 12.133, 8.329], [12.164, 14.267, 4.482], [14.337, 13.805, 12.414]], "Te": [[4.671, 3.735, 11.186], [9.621, 4.052, 10.049], [1.963, 4.331, 14.361], [10.412, 0.464, 0.218], [11.95, 8.106, 0.891], [13.568, 10.752, 3.356], [5.509, 6.952, 13.62], [13.729, 3.536, 2.502], [13.258, 2.456, 12.307], [5.348, 0.017, 6.317], [4.228, 12.984, 0.485], [8.429, 3.81, 13.497], [1.434, 1.638, 6.479], [2.227, 8.989, 3.242], [6.224, 4.024, 7.807], [14.4, 5.103, 8.328], [1.556, 11.515, 12.598], [7.987, 5.134, 3.804], [11.438, 11.917, 12.945], [10.797, 0.309, 9.635], [7.333, 10.752, 13.018], [0.087, 14.384, 0.938], [2.252, 0.546, 11.648], [6.743, 1.399, 1.925], [13.771, 6.934, 5.016], [3.21, 1.838, 2.999], [13.751, 6.482, 12.272], [14.339, 12.702, 9.565], [8.083, 7.975, 1.684], [3.141, 6.072, 6.432], [9.525, 7.554, 12.461], [4.423, 5.208, 2.9], [2.319, 12.896, 4.414]]}}, "structure_relaxed_by_dft": {"cubic_cell_side_angstrom": 14.641, "positions_angstrom": {"Ge": [[4.641, 4.845, 0.232], [1.061, 0.403, 4.057], [9.426, 2.244, 2.007], [7.566, 2.47, 9.968], [12.567, 9.531, 12.758], [8.734, 0.923, 8.309], [4.593, 13.957, 2.99], [9.47, 9.66, 0.163], [10.438, 1.793, 4.251], [9.076, 2.29, 6.28], [9.276, 12.253, 11.565], [0.336, 6.917, 2.562], [7.078, 13.751, 8.124], [4.613, 7.618, 3.325], [6.036, 9.239, 2.096], [4.946, 7.544, 5.759], [8.234, 5.722, 11.668], [5.657, 10.152, 8.821], [9.441, 11.158, 9.326], [9.537, 4.679, 1.341], [10.124, 4.241, 7.59], [7.53, 11.361, 7.799], [11.858, 3.807, 4.476], [12.094, 6.422, 14.136], [7.921, 9.939, 5.748]], "Sb": [[11.967, 3.857, 0.32], [13.278, 9.342, 9.719], [7.272, 13.525, 3.932], [3.419, 0.518, 8.492], [5.733, 2.384, 14.166], [8.918, 11.737, 2.137], [0.165, 10.258, 14.234], [4.451, 11.531, 10.783], [12.603, 3.369, 7.029], [10.596, 6.858, 7.123], [3.261, 7.551, 11.662], [3.696, 3.462, 8.763], [0.353, 2.483, 10.083], [1.208, 4.993, 4.302], [7.508, 7.344, 6.585], [10.22, 10.345, 4.396], [4.665, 9.66, 14.398], [9.453, 8.509, 9.573], [0.061, 11.231, 6.069], [4.142, 9.965, 6.586], [1.509, 9.102, 9.297], [11.504, 13.096, 1.697], [5.754, 14.108, 10.432], [12.387, 9.713, 7.014], [2.147, 4.841, 11.702], [7.193, 13.197, 14.507], [1.493, 8.699, 6.363], [10.695, 6.229, 4.203], [12.384, 6.582, 10.014], [9.986, 12.904, 5.672], [2.268, 11.925, 8.775], [5.894, 10.953, 4.285], [6.659, 3.008, 5.388], [2.172, 8.186, 14.467], [6.703, 7.796, 9.451], [2.912, 1.519, 0.12], [1.169, 11.892, 1.857], [13.542, 0.669, 8.122], [8.144, 0.018, 12.083], [11.517, 12.275, 8.073], [12.066, 14.303, 4.287], [14.61, 14.185, 12.707]], "Te": [[4.801, 3.774, 11.418], [9.888, 3.879, 10.212], [2.003, 4.345, 14.561], [10.471, 0.607, 0.177], [12.14, 8.602, 0.964], [13.653, 10.839, 3.479], [5.585, 7.108, 13.373], [13.665, 3.418, 2.612], [13.343, 2.55, 12.277], [5.371, 0.184, 6.401], [4.291, 13.122, 0.406], [8.556, 3.851, 13.593], [1.361, 1.533, 6.629], [2.255, 8.789, 3.096], [6.387, 4.12, 8.034], [14.385, 5.09, 8.519], [1.795, 11.912, 12.743], [7.92, 5.424, 4.151], [11.583, 12.134, 12.844], [10.799, 0.306, 9.788], [7.446, 10.791, 12.908], [14.587, 14.36, 1.133], [2.418, 0.801, 11.918], [6.877, 1.611, 2.117], [13.854, 6.91, 5.076], [3.32, 1.736, 3.272], [14.122, 6.685, 12.424], [14.477, 12.991, 9.846], [8.095, 7.765, 1.465], [3.12, 5.783, 6.463], [10.163, 7.506, 12.515], [4.473, 5.052, 2.851], [2.606, 12.828, 4.486]]}}, "run_times": ["melt and quench on a learned NEP in LAMMPS, and an anneal on PET-MAD-S 1.6, 6 runs (100 atoms): 655 to 1,111 s each on 4 vCPUs (AMD EPYC, Intel Xeon).", "r²SCAN+rVV10 relaxation in VASP, 6 runs (100 atoms): 522 to 984 s each on 16 vCPUs (AMD EPYC, Intel Xeon).", "r²SCAN response to a field in VASP (100 atoms): 9,656 s on 16 vCPUs (AMD EPYC).", "r²SCAN+rVV10 elastic constants in VASP, 6 runs (100 atoms): 825 to 1,583 s each on 16 vCPUs (AMD EPYC, Intel Xeon).", "HSE06 levels in VASP, 4 runs (100 atoms): 165 to 233 s each on 16 vCPUs (AMD EPYC).", "r²SCAN optical spectrum in VASP, 4 runs (100 atoms): 552 to 777 s each on 16 vCPUs (AMD EPYC).", "r²SCAN response to a field in VASP, with no result, 3 runs: 87 to 6,903 s each on 16 vCPUs (AMD EPYC, Intel Xeon)."]}